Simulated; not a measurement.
{"film": "amorphous Si₃N₄", "guest": "V", "charge": "0", "method": "Plane-wave PAW DFT in our DFT code, at Γ, in fixed periodic cells with one added atom of the guest. Many starts were proposed by a learned potential, and r²SCAN found every structure here, with a cutoff of 330 eV, coarse grids and a held total spin. Energies are single points at those structures, with a free spin and the program's search for lower electronic states, in r²SCAN, r²SCAN+rVV10 and PBEsol at 570 eV, and in HSE06 and DD-PBE0 at 510 eV. (The cutoffs are smooth, and the program's warnings quote their upper ends, 10% higher.) Another method may prefer another site, spin or path than r²SCAN's. DD-PBE0 is PBE0 with 1/ε∞ of exact exchange, here 0.24. A full shell with a wide gap was tested for a magnetic state only in r²SCAN. There is no spin–orbit coupling, and no thermal or zero-point term. A cell's highest filled and lowest empty Kohn–Sham levels are given where they lie at the guest, shifted for its images, which can put them outside the gap.", "cells": "The film is modelled by 6 periodic cells, with no surface, which were chosen from 32 for a low energy, a wide gap and few dangling bonds. First learned NEP potentials quenched them from the melt at a median rate of about 20 K/ps and a chosen density, with springs against gas molecules, and the learned PET-MAD-S 1.6 annealed those. r²SCAN, in an earlier build of our DFT code, then aged each by keeping whichever of over 100 local disturbances lowered it, and r²SCAN+rVV10 relaxed it to zero stress. This record uses 4 of them.", "check_against_measurements": "This film and charge haven't been checked. In the method's main check, which it missed, singly charged ions' barriers in SiO₂ and As₂Se₃ were about a quarter too low. Six looser comparisons were from 56% too low to 31% too high, and four disputed or doubtful measurements were missed by factors of 2 to 9.", "known_errors": "Cells' barriers scatter by a median 21% of their mean. A missed chain leaves a barrier too high, and a missed site too low. Searched twice as hard from another seed, 11 barriers under 2.8 eV moved by a mean of 7% (37% at worst). Higher ones are usually too high: 11 moved by a mean of 12% (39% at worst), mostly downwards. The RPA, at r²SCAN's structures, differed from 113 full shells' barriers by a mean of 4%, and VASP's r²SCAN from 14 barriers by 1%. In cells four times as large, 9 barriers at charge +1 moved by a mean of 1.4%, and 3 other saddles weren't found again. Real films have rarer and deeper traps, and other defects, than a few small cells do.", "film_alone": {"atoms_in_a_cell": {"N": 64, "Si": 48}, "density_g_per_cm3": 3.08, "r²SCAN_permittivity_at_Γ_as_a_median_of_three_cells": {"static": 8.44, "optical": 4.11}, "gap_at_Γ_eV": {"r²SCAN": 3.44, "r²SCAN+rVV10": 3.4, "PBEsol": 2.91, "HSE06": 4.31, "DD-PBE0": 4.98}, "flaws_summed_over_these_cells": {"N with 4 bonds": 14, "N with 2 bonds": 8, "Si with 5 bonds": 6}}, "definitions": "A cell's barrier is the highest top on the lowest chain of hops found that takes the guest from its lowest site to a site at least 10 Å away, and counts from the lowest site. The search, in r²SCAN, pulled the guest from the low sites in many directions, ran elastic bands between some of them, converged the saddles that mattered, and relaxed to both sides of each. The other methods were run only at the first site and r²SCAN's one or two highest tops, so they can miss their own highest. It's that atom's own barrier, with no field and no other defect. The charge is the whole cell's, and the barrier has no correction for its images. The film's strain energy is that of its atoms as they stand, with the guest taken away, over the untouched film. Its lasting change compares the last site with the first, each emptied and relaxed. Two of the film's atoms count as bonded up to 0.33 Å over their covalent radii's sum, unless both are Si, Ge, B or P and they share two or more N, O or C neighbours. A bond is listed as broken or made only if their distance also changes by over 0.5 Å, and a metal's contacts with metals, Si or Ge aren't listed.", "this_charge's_mean_energy_over_the_stablest_at_mid-gap_eV": {"r²SCAN": 0.0, "HSE06": 0.14}, "mean_barrier_eV": {"r²SCAN": 3.6, "r²SCAN+rVV10": 3.63, "PBEsol": 3.31, "HSE06": 3.74, "DD-PBE0": 3.74}, "methods_spread_percent_of_r²SCAN's": 12, "methods_agree_on_the_cells'_order": false, "rates": {"about": "log₁₀ of the rate a second of such a move, from each method's mean barrier, with an assumed prefactor of 10¹³ a second, no field, and the film and the charge unchanged. An error of 0.2 eV is 1.5 powers of ten at 400 °C.", "100 °C": {"r²SCAN": -35.6, "r²SCAN+rVV10": -36.0, "PBEsol": -31.7, "HSE06": -37.5, "DD-PBE0": -37.5, "r²SCAN's_slowest_and_fastest_cells": [-38.8, -32.0]}, "400 °C": {"r²SCAN": -14.0, "r²SCAN+rVV10": -14.2, "PBEsol": -11.8, "HSE06": -15.0, "DD-PBE0": -15.0, "r²SCAN's_slowest_and_fastest_cells": [-15.7, -12.0]}}, "by_cell": {"cell 1": {"search": "11 paths that a learned potential proposed, 390 pulls (104 of them drawing together atoms of the film that had lost a bond) and 14 bands met 157 sites and 51 converged saddles, in 13,457 force calls, of which the last 7,671 gained little or nothing.", "barrier_eV": {"r²SCAN": 3.33, "r²SCAN+rVV10": 3.43, "PBEsol": 3.17, "HSE06": 3.24, "DD-PBE0": 3.25}, "r²SCAN": {"lowest_site": {"film's_bonds_changed": {"broken": {"Si–N": 1}}, "neighbours_Å": "N 2.16, N 2.26, N 2.36, N 2.36, Si 2.49", "guest's_Bader_charge_e": 1.23, "cell's_moment_μB": 3.0, "guest's_Hirshfeld_moment_μB": 2.61, "highest_filled_level": {"over_the_film's_valence_edge_eV": 1.16, "share_on_the_guest": 0.79}, "lowest_empty_level": {"over_the_film's_valence_edge_eV": 2.92, "share_on_the_guest": 0.57}, "film's_strain_energy_eV": 3.06, "atoms_within_3.6_Å_of_the_guest_xyz": "N 0.12 1.90 1.03; N 1.12 1.36 -1.42; N 0.37 -0.48 2.27; N 1.76 -1.57 0.10; Si -2.36 0.73 -0.24; Si 1.19 1.06 2.20; Si 0.90 -2.02 1.62; Si 0.85 2.76 -0.33; N -0.62 -2.67 1.12; N -1.95 1.86 -1.51; N 2.73 0.57 1.66; Si -1.48 2.21 1.90; Si 0.77 0.95 -3.13; Si 3.27 -0.73 0.56; Si -0.93 -3.40 -0.42; N -2.07 -2.51 -1.44; Si 2.85 0.98 -1.92; N -0.83 0.40 -3.45"}, "highest_top": {"distance_from_the_lowest_site_Å": 6.0, "film's_bonds_changed_since_then": {"broken": {"Si–N": 2}, "made": {"Si–N": 2}}, "neighbours_Å": "N 2.09, N 2.13, Si 2.23, Si 2.31, N 2.32, N 2.41", "guest's_Bader_charge_e": 1.03, "cell's_moment_μB": 3.0, "guest's_Hirshfeld_moment_μB": 2.38, "highest_filled_level": {"over_the_film's_valence_edge_eV": 1.61, "share_on_the_guest": 0.66}, "lowest_empty_level": {"over_the_film's_valence_edge_eV": 3.2, "share_on_the_guest": 0.69}, "film's_strain_energy_eV": 3.92, "atoms_within_3.6_Å_of_the_guest_xyz": "N 0.68 0.07 1.98; N -1.82 0.70 -0.86; Si 0.80 0.70 -1.95; Si -1.98 -0.94 -0.71; N -0.53 -1.70 -1.48; N -1.74 -1.37 0.95; Si -0.92 -0.74 2.32; Si 2.14 -0.84 1.84; N 2.90 -1.08 0.30; N 1.00 2.36 -1.76; N 2.32 -0.14 -2.27; Si 0.04 1.47 2.91; N -1.51 0.64 2.95; N -0.31 2.88 1.96; Si 3.40 0.03 -1.00; Si -0.12 -3.40 -1.08; N -0.11 -3.54 0.62"}, "hops": [{"top_eV": 1.99, "neighbours_at_the_top_Å": "N 2.06, N 2.12, N 2.27, Si 2.30, Si 2.40, N 2.41, N 2.55, N 2.82", "next_site_eV": 1.0, "neighbours_there_Å": "N 2.00, N 2.14, N 2.16, N 2.22, Si 2.37, N 2.39, Si 2.53", "guest_moves_Å": 3.3, "film's_largest_move_Å": 0.7, "lesser_sites_passed": 2}, {"top_eV": 2.04, "top_is": "the highest point of a pull or a band, as no saddle converged", "neighbours_at_the_top_Å": "N 2.00, N 2.06, N 2.08, N 2.57, Si 2.57, N 2.78", "next_site_eV": 0.82, "neighbours_there_Å": "N 1.97, N 2.06, N 2.10, Si 2.39, N 2.80", "guest_moves_Å": 1.4, "film's_largest_move_Å": 1.4}, {"top_eV": 3.33, "neighbours_at_the_top_Å": "N 2.09, N 2.13, Si 2.23, Si 2.31, N 2.32, N 2.41", "next_site_eV": 0.84, "neighbours_there_Å": "N 1.98, N 2.15, N 2.37, Si 2.38, N 2.42", "guest_moves_Å": 3.5, "film's_largest_move_Å": 1.0, "lesser_sites_passed": 1}, {"top_eV": 2.29, "neighbours_at_the_top_Å": "N 2.13, N 2.18, N 2.19, N 2.28", "next_site_eV": 1.63, "neighbours_there_Å": "N 1.92, N 2.18, N 2.37, N 2.40, Si 2.40", "guest_moves_Å": 0.5, "film's_largest_move_Å": 1.4, "lesser_sites_passed": 1}, {"top_eV": 2.58, "neighbours_at_the_top_Å": "N 2.15, Si 2.33, N 2.40, N 2.52, N 2.60, N 2.68", "next_site_eV": 2.09, "neighbours_there_Å": "N 2.19, N 2.23, Si 2.42, N 2.48, N 2.49, Si 3.13", "guest_moves_Å": 2.5, "film's_largest_move_Å": 0.7, "lesser_sites_passed": 1}, {"top_eV": 2.99, "neighbours_at_the_top_Å": "N 2.11, N 2.19, N 2.30, N 2.73, Si 2.94", "next_site_eV": 1.87, "neighbours_there_Å": "N 2.07, N 2.27, Si 2.31, N 2.34, N 2.38, N 2.39", "guest_moves_Å": 1.6, "film's_largest_move_Å": 1.0, "lesser_sites_passed": 1}], "film's_bonds_changed_at_the_end": {"broken": {"Si–N": 2}, "made": {"Si–N": 2}}, "lasting_change_in_the_film_eV": 0.18}}, "cell 2": {"search": "11 paths that a learned potential proposed, 1011 pulls (408 of them drawing together atoms of the film that had lost a bond) and 35 bands met 307 sites and 90 converged saddles, in 31,875 force calls, of which the last 7,061 gained little or nothing.", "barrier_eV": {"r²SCAN": 3.53, "r²SCAN+rVV10": 3.48, "PBEsol": 3.31, "HSE06": 3.78, "DD-PBE0": 3.77}, "r²SCAN": {"lowest_site": {"film's_bonds_changed": {"broken": {"Si–N": 2}}, "neighbours_Å": "N 1.88, N 2.07, N 2.27, N 2.33, Si 2.33, Si 2.51", "guest's_Bader_charge_e": 1.4, "cell's_moment_μB": 1.0, "guest's_Hirshfeld_moment_μB": 1.15, "highest_filled_level": {"over_the_film's_valence_edge_eV": 0.84, "share_on_the_guest": 0.32}, "lowest_empty_level": {"over_the_film's_valence_edge_eV": 2.26, "share_on_the_guest": 0.61}, "film's_strain_energy_eV": 4.93, "atoms_within_3.6_Å_of_the_guest_xyz": "N -1.40 1.24 0.18; N 1.50 1.08 -0.93; N 1.30 0.59 1.76; N 0.24 -2.17 -0.82; Si -1.49 -1.66 -0.68; Si -1.00 0.00 -2.31; Si -2.47 0.78 1.40; Si 1.23 -1.62 -2.23; Si 1.35 2.70 -0.48; Si -1.54 2.47 -1.03; Si 2.67 -0.47 1.51; Si 0.11 0.55 3.07; N -0.05 -2.48 1.91; Si 0.97 -2.97 0.59; N 2.40 -2.02 0.77; N -1.58 0.43 2.82; Si 3.02 0.38 -1.17; N -1.42 1.65 -2.55; N 0.31 -0.63 -3.30; N -2.19 -1.31 -2.25; N -0.20 3.47 -0.68"}, "highest_top": {"distance_from_the_lowest_site_Å": 7.8, "film's_bonds_changed_since_then": {"broken": {"Si–N": 2, "Si–Si": 1}, "made": {"Si–N": 3}}, "neighbours_Å": "N 1.83, N 1.92, Si 2.30, Si 2.43, N 2.62, N 2.80", "guest's_Bader_charge_e": 1.28, "cell's_moment_μB": 1.0, "guest's_Hirshfeld_moment_μB": 1.02, "highest_filled_level": {"over_the_film's_valence_edge_eV": 1.15, "share_on_the_guest": 0.2}, "lowest_empty_level": {"over_the_film's_valence_edge_eV": 2.72, "share_on_the_guest": 0.67}, "film's_strain_energy_eV": 6.19, "atoms_within_3.6_Å_of_the_guest_xyz": "N 1.81 0.24 0.02; N -1.72 -0.34 -0.79; Si -0.08 1.81 1.42; Si -1.25 -1.85 0.96; N -1.82 1.44 1.20; Si -2.73 0.24 0.45; N 0.24 -2.74 -0.53; Si 2.29 1.05 -1.38; Si -1.55 -0.11 -2.43; N 0.79 0.85 2.66; Si 2.28 0.02 1.92; N -0.10 -0.99 -2.84; N 2.16 -1.81 1.59; Si 0.65 -2.42 -2.10; N -2.74 -1.13 1.46; N -1.31 1.61 -2.74; N 1.46 2.51 -1.93; N -0.54 -2.31 2.68"}, "hops": [{"top_eV": 2.03, "top_is": "the highest point of a pull or a band, as no saddle converged", "neighbours_at_the_top_Å": "N 1.89, N 2.09, N 2.22, N 2.25, Si 2.54, Si 2.58", "next_site_eV": 0.81, "neighbours_there_Å": "N 1.82, N 1.96, N 2.31, Si 2.47, Si 2.51, N 2.66", "guest_moves_Å": 0.6, "film's_largest_move_Å": 1.5}, {"top_eV": 3.06, "neighbours_at_the_top_Å": "N 2.10, N 2.12, N 2.16, Si 2.47, N 2.55, N 2.61, N 2.77", "next_site_eV": 1.16, "neighbours_there_Å": "N 2.13, N 2.26, N 2.26, Si 2.29, N 2.34, N 2.35, N 2.40, Si 2.56", "guest_moves_Å": 4.3, "film's_largest_move_Å": 1.1, "lesser_sites_passed": 8}, {"top_eV": 2.72, "neighbours_at_the_top_Å": "N 1.82, N 2.17, N 2.24, N 2.29, Si 2.47, N 2.69", "next_site_eV": 1.74, "neighbours_there_Å": "N 1.82, N 2.07, N 2.10, N 2.15, N 2.20, Si 2.48", "guest_moves_Å": 4.0, "film's_largest_move_Å": 0.9, "lesser_sites_passed": 4}, {"top_eV": 2.89, "neighbours_at_the_top_Å": "N 2.08, N 2.17, Si 2.31, N 2.35, Si 2.40, N 2.40, N 2.46, N 2.47, N 2.50", "next_site_eV": 0.92, "neighbours_there_Å": "N 1.88, N 1.96, N 1.97, Si 2.42, N 2.77", "guest_moves_Å": 2.9, "film's_largest_move_Å": 1.2, "lesser_sites_passed": 3}, {"top_eV": 2.77, "neighbours_at_the_top_Å": "N 1.98, N 1.99, N 2.03, Si 2.34, N 2.71", "next_site_eV": 0.86, "neighbours_there_Å": "N 1.94, N 2.20, N 2.20, N 2.21, Si 2.25, Si 2.58", "guest_moves_Å": 0.6, "film's_largest_move_Å": 1.1, "lesser_sites_passed": 3}, {"top_eV": 3.53, "neighbours_at_the_top_Å": "N 1.83, N 1.92, Si 2.30, Si 2.43, N 2.62, N 2.80", "next_site_eV": 1.77, "neighbours_there_Å": "N 2.14, N 2.22, Si 2.25, Si 2.32, N 2.37, N 2.44, N 2.51, N 2.57", "guest_moves_Å": 4.0, "film's_largest_move_Å": 1.0, "lesser_sites_passed": 6}], "film's_bonds_changed_at_the_end": {"broken": {"Si–N": 2, "Si–Si": 1}, "made": {"Si–N": 2}}, "lasting_change_in_the_film_eV": 0.0}}, "cell 3": {"search": "3 paths that a learned potential proposed, 745 pulls (139 of them drawing together atoms of the film that had lost a bond) and 22 bands met 243 sites and 54 converged saddles, in 21,046 force calls, of which the last 7,226 gained little or nothing.", "barrier_eV": {"r²SCAN": 3.71, "r²SCAN+rVV10": 3.79, "PBEsol": 3.19, "HSE06": 3.77, "DD-PBE0": 3.77}, "r²SCAN": {"lowest_site": {"film's_bonds_changed": {"broken": {"Si–N": 1}, "made": {"Si–Si": 1}}, "neighbours_Å": "N 2.14, N 2.19, N 2.35, N 2.39", "guest's_Bader_charge_e": 1.4, "cell's_moment_μB": 3.0, "guest's_Hirshfeld_moment_μB": 2.68, "highest_filled_level": {"over_the_film's_valence_edge_eV": 0.63, "share_on_the_guest": 0.74}, "lowest_empty_level": {"over_the_film's_valence_edge_eV": 2.5, "share_on_the_guest": 0.77}, "film's_strain_energy_eV": 4.68, "atoms_within_3.6_Å_of_the_guest_xyz": "N -1.91 -0.95 -0.09; N -0.33 -0.25 -2.15; N 1.63 -1.19 1.19; N -0.50 0.06 2.34; Si 0.41 -1.43 2.30; N -0.80 2.02 -1.91; Si -1.48 -2.53 -0.19; Si 0.63 1.26 -2.79; Si 0.15 -1.86 -2.54; Si -1.74 0.70 -2.53; Si -3.19 0.14 -0.19; N -0.41 -2.87 1.39; N -2.82 1.16 1.19; N 2.06 1.70 -1.98; Si 0.45 1.54 2.94; N 1.74 -2.03 -2.07; Si -2.31 0.25 2.56; N -0.79 -3.01 -1.69"}, "highest_top": {"distance_from_the_lowest_site_Å": 2.2, "film's_bonds_changed_since_then": {"broken": {"Si–N": 2, "Si–Si": 1}, "made": {"Si–N": 2}}, "neighbours_Å": "N 1.93, N 2.02, N 2.17, Si 2.28", "guest's_Bader_charge_e": 1.13, "cell's_moment_μB": 3.0, "guest's_Hirshfeld_moment_μB": 2.23, "highest_filled_level": {"over_the_film's_valence_edge_eV": 1.94, "share_on_the_guest": 0.67}, "lowest_empty_level": {"over_the_film's_valence_edge_eV": 3.13, "share_on_the_guest": 0.35}, "film's_strain_energy_eV": 4.83, "atoms_within_3.6_Å_of_the_guest_xyz": "N 1.09 1.26 0.96; N -1.08 -0.13 -1.70; N 0.56 -2.03 -0.54; Si -1.63 1.28 0.94; Si 2.15 0.03 0.87; Si -0.53 -1.68 -1.94; N -2.65 -0.23 1.04; N -0.62 -1.09 2.72; Si -2.20 1.10 -1.90; Si -1.97 -1.66 1.79; N -2.21 2.18 -0.47; N 3.12 -0.21 -0.38; N 2.28 -0.84 2.37; Si -0.56 -3.35 -0.19; Si 1.52 2.75 1.49"}, "hops": [{"top_eV": 2.28, "neighbours_at_the_top_Å": "N 2.15, N 2.17, N 2.33, N 2.37", "next_site_eV": 0.41, "neighbours_there_Å": "N 2.07, N 2.08, N 2.13, N 2.31, N 2.67", "guest_moves_Å": 0.6, "film's_largest_move_Å": 1.1, "lesser_sites_passed": 4}, {"top_eV": 3.71, "neighbours_at_the_top_Å": "N 1.93, N 2.02, N 2.17, Si 2.28", "next_site_eV": 0.57, "neighbours_there_Å": "N 2.04, N 2.11, N 2.14, N 2.18, N 2.37, N 2.46", "guest_moves_Å": 4.1, "film's_largest_move_Å": 1.2, "lesser_sites_passed": 7}, {"top_eV": 2.99, "neighbours_at_the_top_Å": "N 1.93, N 2.10, N 2.43, N 2.45, Si 2.67, N 2.81, N 2.84", "next_site_eV": 1.87, "neighbours_there_Å": "N 2.09, N 2.15, N 2.17, N 2.23, N 2.32", "guest_moves_Å": 3.5, "film's_largest_move_Å": 0.3, "lesser_sites_passed": 2}, {"top_eV": 3.22, "top_is": "the highest point of a pull or a band, as no saddle converged", "neighbours_at_the_top_Å": "N 1.84, N 2.21, N 2.23, N 2.26, Si 2.45, Si 2.48", "next_site_eV": 1.17, "neighbours_there_Å": "N 1.96, N 2.13, N 2.26, N 2.28, N 2.30", "guest_moves_Å": 2.1, "film's_largest_move_Å": 1.1, "lesser_sites_passed": 4}, {"top_eV": 3.04, "neighbours_at_the_top_Å": "N 2.01, N 2.14, N 2.19, N 2.23, Si 2.38, N 2.54", "next_site_eV": 0.45, "neighbours_there_Å": "N 1.94, N 2.10, N 2.13, N 2.26, N 2.67", "guest_moves_Å": 3.4, "film's_largest_move_Å": 0.4}, {"top_eV": 1.98, "neighbours_at_the_top_Å": "N 1.95, N 2.29, N 2.80", "next_site_eV": 1.3, "neighbours_there_Å": "N 2.12, N 2.16, N 2.24, N 2.29", "guest_moves_Å": 2.4, "film's_largest_move_Å": 0.3}], "film's_bonds_changed_at_the_end": {"broken": {"Si–N": 3}, "made": {"Si–N": 1, "Si–Si": 1}}, "lasting_change_in_the_film_eV": 4.57}}, "cell 4": {"search": "7 paths that a learned potential proposed, 392 pulls (109 of them drawing together atoms of the film that had lost a bond) and 17 bands met 155 sites and 36 converged saddles, in 11,878 force calls, of which the last 7,488 gained little or nothing.", "barrier_eV": {"r²SCAN": 3.83, "r²SCAN+rVV10": 3.83, "PBEsol": 3.59, "HSE06": 4.16, "DD-PBE0": 4.15}, "r²SCAN": {"lowest_site": {"film's_bonds_changed": {"broken": {"Si–N": 2}, "made": {"Si–N": 1}}, "neighbours_Å": "N 2.07, N 2.10, N 2.15, N 2.19, N 2.34, N 2.43", "guest's_Bader_charge_e": 1.4, "cell's_moment_μB": 3.0, "guest's_Hirshfeld_moment_μB": 2.47, "highest_filled_level": {"over_the_film's_valence_edge_eV": 1.52, "share_on_the_guest": 0.73}, "film's_strain_energy_eV": 4.08, "atoms_within_3.6_Å_of_the_guest_xyz": "N 1.31 -1.27 0.98; N -1.27 -0.31 1.64; N 0.74 0.32 -1.99; N 0.80 2.04 0.00; N -0.77 -2.17 -0.42; N -1.71 1.26 -1.18; Si -2.02 -1.48 0.68; Si 0.95 -2.51 -0.05; Si -0.86 2.52 -0.39; Si 1.68 1.68 -1.53; Si -1.20 0.54 -2.74; Si 2.00 -0.85 2.39; Si 1.77 -0.93 -2.62; N 1.68 -2.36 -1.62; N -3.19 -0.90 -0.41; Si -0.94 0.08 3.22; N -1.62 2.85 1.05; Si -3.34 0.79 -0.46; Si -1.22 -2.67 -2.03; N -1.20 -1.21 -3.16"}, "highest_top": {"distance_from_the_lowest_site_Å": 10.8, "film's_bonds_changed_since_then": {"broken": {"Si–N": 1}, "made": {"Si–N": 1}}, "neighbours_Å": "N 2.08, N 2.16, Si 2.26, N 2.27, N 2.42, Si 2.43, N 2.61", "guest's_Bader_charge_e": 1.17, "cell's_moment_μB": 3.0, "guest's_Hirshfeld_moment_μB": 2.38, "highest_filled_level": {"over_the_film's_valence_edge_eV": 1.04, "share_on_the_guest": 0.55}, "lowest_empty_level": {"over_the_film's_valence_edge_eV": 2.42, "share_on_the_guest": 0.55}, "film's_strain_energy_eV": 3.48, "atoms_within_3.6_Å_of_the_guest_xyz": "N 0.31 -2.05 -0.13; N -1.75 -0.47 -1.19; Si 0.90 -1.45 1.48; N 1.63 0.39 -1.53; N -0.78 1.60 1.63; Si -0.12 2.42 0.18; Si -1.30 -2.12 -0.64; N -0.51 2.04 -1.54; N -0.57 -1.02 2.38; Si -1.20 0.59 -2.42; N 1.61 2.29 0.54; Si 0.00 0.57 2.81; Si 2.68 1.14 -0.54; N -2.55 -1.94 0.56; N 3.22 0.19 0.86; Si 1.57 -0.52 -2.95; Si 1.70 -2.82 -0.84; Si 2.52 1.30 1.94; Si -2.19 -1.56 2.16; N -0.10 -0.27 -3.46; Si -3.34 -0.86 -0.54"}, "hops": [{"top_eV": 3.78, "neighbours_at_the_top_Å": "N 1.97, N 2.18, N 2.19, N 2.43, Si 2.47, Si 2.49, N 2.55", "next_site_eV": 2.02, "neighbours_there_Å": "N 2.11, N 2.11, N 2.17, N 2.20, N 2.33, Si 2.45", "guest_moves_Å": 7.6, "film's_largest_move_Å": 0.2, "lesser_sites_passed": 6}, {"top_eV": 3.36, "neighbours_at_the_top_Å": "N 2.06, N 2.14, N 2.19, N 2.38, N 2.62", "next_site_eV": 2.39, "neighbours_there_Å": "N 2.08, N 2.19, N 2.20, N 2.27, N 2.28, Si 2.49", "guest_moves_Å": 0.1, "film's_largest_move_Å": 1.2, "lesser_sites_passed": 2}, {"top_eV": 3.42, "neighbours_at_the_top_Å": "N 2.21, N 2.24, N 2.29, Si 2.58, Si 3.22", "next_site_eV": 2.75, "neighbours_there_Å": "N 2.20, N 2.22, N 2.31, Si 2.46, Si 3.20", "guest_moves_Å": 2.3, "film's_largest_move_Å": 0.8, "lesser_sites_passed": 2}, {"top_eV": 3.81, "neighbours_at_the_top_Å": "N 2.11, N 2.22, N 2.25, N 2.43, Si 2.45", "next_site_eV": 1.91, "neighbours_there_Å": "N 2.15, N 2.19, N 2.20, N 2.40, Si 2.47, Si 2.58", "guest_moves_Å": 2.0, "film's_largest_move_Å": 1.6, "lesser_sites_passed": 1}, {"top_eV": 3.26, "top_is": "the highest point of a pull or a band, as no saddle converged", "neighbours_at_the_top_Å": "N 1.98, N 2.21, N 2.23, N 2.33, Si 2.46, Si 2.56, N 2.81", "next_site_eV": 2.38, "neighbours_there_Å": "N 2.02, N 2.25, N 2.27, Si 2.34, N 2.38, N 2.51, Si 2.54, N 2.72", "guest_moves_Å": 0.6, "film's_largest_move_Å": 2.4, "lesser_sites_passed": 2}, {"top_eV": 3.83, "neighbours_at_the_top_Å": "N 2.08, N 2.16, Si 2.26, N 2.27, N 2.42, Si 2.43, N 2.61", "next_site_eV": 2.7, "neighbours_there_Å": "N 2.04, N 2.08, N 2.20, N 2.22, Si 2.44, Si 2.46, Si 2.47, N 2.72", "guest_moves_Å": 2.8, "film's_largest_move_Å": 1.0, "lesser_sites_passed": 2}], "film's_bonds_changed_at_the_end": {"broken": {"Si–N": 1}, "made": {"Si–N": 1}}, "lasting_change_in_the_film_eV": -0.58}}}, "doubts": ["Some of these results are doubtful; see the notes after them."], "notes_on_the_results": {"doubts": ["At the lowest site in cell 1, the guest binds to or undoes a flaw of the cell's own (N with 4 bonds), which may hold some of the charge, and may be rarer in a real film.", "At the lowest site in cell 2, the guest binds to or undoes a flaw of the cell's own (N with 2 bonds, N with 4 bonds), which may hold some of the charge, and may be rarer in a real film.", "At the lowest site in cell 3, the guest binds to or undoes a flaw of the cell's own (N with 2 bonds, N with 4 bonds), which may hold some of the charge, and may be rarer in a real film.", "In cell 3 the guest leaves the film damaged, so a lower way probably exists, which may be a collective one.", "At the lowest site in cell 4, the guest binds to or undoes a flaw of the cell's own (N with 2 bonds, N with 4 bonds), which may hold some of the charge, and may be rarer in a real film."]}, "run_times": ["further relaxations at one charge, in r²SCAN at the searches' cutoff, in our DFT code, 4 runs (113 atoms): 116 to 184 s each on one H100.", "a stretch of the search for hops, in r²SCAN at the searches' cutoff, in our DFT code, 11 runs (113 atoms): 731 to 4,220 s each on one H100.", "searches for saddles and their ends with a learned potential, and not DFT, 8 runs (113 atoms): 435 to 727 s each on one shared H100.", "saddles from proposed paths, in r²SCAN at the searches' cutoff, in our DFT code, 4 runs (113 atoms): 163 to 732 s each on one H100.", "bands that could complete a lower chain, in r²SCAN at the searches' cutoff, in our DFT code, 5 runs (113 atoms): 61 to 172 s each on one H100.", "single points in r²SCAN, with the search for lower states, in our DFT code, 15 runs (112 to 113 atoms): 34 to 991 s each on 8 vCPUs (AMD EPYC 9755).", "single points in r²SCAN, then r²SCAN+rVV10, then PBEsol, with the search for lower states, in our DFT code, 9 runs (113 atoms): 148 to 311 s each on 8 vCPUs (AMD EPYC 9755).", "single points in HSE06, then DD-PBE0, with the search for lower states, in our DFT code, 9 runs (113 atoms): 25 to 43 s each on one H100.", "relaxations of the film with the guest taken out, in r²SCAN at the searches' cutoff, in our DFT code, 4 runs (112 atoms): 163 to 272 s each on 4 vCPUs (AMD EPYC 9755)."]}